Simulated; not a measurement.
{"formula": "Pt2MnAl", "space_group": "I4/mmm", "property": "magnetic moments under pressure", "method": {"name": "r²SCAN, from cells of slightly less and more volume with the shape and atoms relaxed, at 0 K", "program": "dft", "known_error": "In our tests of r²SCAN on three strongly magnetic metals, the net moment's fall with pressure was within 12% of the measured one in two of them, but three times too small in YFe₂, and in 29 crystals whose d ln m/d ln V was 1 or more, another meta-GGA found no magnetic order in half, and typically differed by a factor of two in the rest."}, "notes": ["The values leave out spin–orbit coupling.", "The remaining notes are on the crystal's structure and ground state.", "r²SCAN can give a metal moments that are too large, or that the real one lacks, and can choose the wrong order."], "caution": "Some of these results are doubtful; see the notes after them.", "values": {"log_moment_slope_with_log_volume": 0.37, "hydrostatic_bulk_modulus_GPa": 190}, "structure": {"cell": {"a": 4.541, "c": 5.687}, "sites": [["Pt", "4d", 0, 0.5, 0.25], ["Mn", "2a", 0, 0, 0], ["Al", "2b", 0, 0, 0.5]], "relaxed_in": "r²SCAN", "starting_structure": "a calculated one from the Materials Project"}, "ground_state": {"method": "r²SCAN", "program": "dft", "energy_above_hull_meV_per_atom": 54, "magnetic_order": "antiferromagnetic", "kind_of_order_is_decided_in_this_method": false}, "notes_on_the_results": {"notes": ["With 2% less and more volume (steps of 0.02 in ln V), and the shape and atoms relaxed, in the same magnetic order, the pressure changes by +3.98 and −3.61 GPa, which is a bulk modulus of 190 GPa. Each 1% of volume changes a by 0.36% and c by 0.28%.", "The integral of the spin density's size, which is 1.13 μB per atom, changes by −0.76% when squeezed and by +0.74% when stretched, so d ln m/d ln V is 0.37.", "Its elastic constants didn't settle whether the structure is mechanically stable, and these results are for it with its symmetry kept.", "The remaining notes are on the crystal's structure and ground state.", "The crystal's relaxation began in space group Fm-3m with 4 atoms in the primitive cell, and didn't keep that symmetry.", "The magnetic order is undecided, since the lowest states are too close to rank with confidence."]}, "run_times": {"this_property": ["r²SCAN relaxation in a fixed cell, 7 runs (16 atoms, 432 k-points, spin-polarised, 1 step): 15 to 27 s each on 16 vCPUs (AMD EPYC), summing to 2.2 min."]}}